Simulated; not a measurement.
{"step": "Ir(CH2CHCH2)(CO)3* → Ir(CH2CCH2)(CO)3* + H*", "covered_by": "H*, 10 in the cell, or 5.5 a nm²", "face": "Ir(211)", "about": "Part of a network of reactions for the thermal atomic layer deposition of Ir on itself. The slab was cut from the crystal at rev-vdW-DF2's lattice (a = 3.859 Å), and is 8.5 Å thick, with its lowest 50% of atoms held. It has (111) terraces three atoms wide, between (100) steps. In rev-vdW-DF2's tests of this slab with Cl, CO and an adatom, a finer k-mesh than the energies' moved an energy of adsorption by up to 0.008 eV (0.4%), a wider cell (where the site was the same) by 0.009 eV (0.5%), and more held layers by 0.02 eV (1.2%), where the percentages are of those energies' mean size.", "method": "Plane-wave PAW DFT in our DFT code. rev-vdW-DF2 made the structures and vibrations, from starts that learned potentials proposed, and r²SCAN+rVV10, optB88-vdW and RPBE are single points on those structures. optB88-vdW is close kin to rev-vdW-DF2, so their agreement shows little. RPBE has no dispersion, so it binds large fragments too weakly, to the slab and to each other. A star marks what is adsorbed. Energies are electronic, with no zero-point energy unless they say so. PET-MAD ran with D3 dispersion. The slab is Ir120, with its lowest 60 atoms held, in a cell of 1.82 nm² by 25 Å, with a dipole correction. Its k-mesh is 2×2 shifted for structures and 2×2 shifted for energies, which are extrapolated from a Gaussian smearing of 0.2 eV. Each energy had a search for lower electronic states. rev-vdW-DF2's also tested for a magnet, and the other methods have spin only where it found one. In a bond or a structure the slab's atoms are marked (s) and the layer's (l), and z is from the slab's highest atom under the layer alone. Atoms count as bonded within 1.22 times the sum of their covalent radii plus 0.1 Å, and hollows of different stacking aren't told apart. Wavenumbers are with the slab held still, so by the reduced mass the stretch of a bond to one of its atoms is too low, by up to about half where that atom is much the lighter. The layer is held still too, so the stretch of a heavy atom's bond to one of its light atoms can be several times too low. The layer's copies are spectators, and whatever the equation names is added to them. Every structure has that same count, which stay whole on the slab but are arranged anew, and its energy is taken against the layer alone, as its own search arranged it, which needn't be the lowest way. What is added can squeeze the spectators into the rest of a small cell, which can cost more than on a wide face at this coverage. Only a metal atom that is added, bare or in a complex, may bond to spectators, and not if one of its ligands is their like. Any other bond to one counts as another species, and so as another step. Whether such a layer would form, or last at a process's temperature, isn't tested here. Each reactant and product is at its lowest found, in a cell of its own with the whole layer. But Ir(CH2CHCH2)(CO)3* was sought by landing the free molecule, so a lower form may lie behind a barrier. A path may pass through such a form, and the values still count from the given one.", "the_layer_alone_in_rev-vdW-DF2": {"copies_by_their_bonds": {"H to 2 Ir": 10}}, "search": "The learned potential PET-MAD began 18 scans and 40 guesses with the bonds half made, tried tops in 64 further arrangements of the spectators, and refined the lowest. DFT tried 3 of its lowest paths, and a lower one may exist. Moves between sites, of the spectators too, are taken to be faster than the step.", "known_errors": ["Against 15 barriers of small molecules on Ru, Rh, Ir and NiAl, derived from measurements (three are those of functionals that match molecular beams, one of them RPBE), the mean absolute error was 0.41 eV (46% of the mean size) in rev-vdW-DF2, 0.50 (55%) in r²SCAN+rVV10, 0.35 (39%) in optB88-vdW and 0.16 (18%) in RPBE. On average rev-vdW-DF2 put the 7 from the gas 0.56 eV (77%) too low, the 5 splittings on the surface 0.29 eV (31%) too low and the 3 recombinations 0.28 eV (22%) too high. In rev-vdW-DF2, 29 differences between them of over 0.2 eV (0.87 on average) were 58% off, and 86% had the right sign. So rev-vdW-DF2 missed our pass mark (0.2 eV and 25%, with differences under 50% off and 85% right in sign). RPBE met it. Trends between faces are barely tested. No measured case had a halogen, a precursor or a large ligand, or was on Mo or a silicide.", "In all 26 whole reactions that were checked against tabulated enthalpies (of metal halides, carbonyls and RuO₄), all four methods put the way from the gaseous precursor to the film too far uphill, by a mean 1.6 to 1.9 eV a molecule (47% to 57% of the mean size). Their spread doesn't show this error, and how it's shared among the steps is unknown.", "That check is of clean faces. Among spectators only two values were checked, water's binding among O on Ru and CO's barrier to burning among O on Rh (with 0.44 of a layer, against the measured 0.5), and the mean absolute error was 0.18 eV (20% of the mean size) in rev-vdW-DF2, 0.33 (37%) in r²SCAN+rVV10, 0.18 (21%) in optB88-vdW and 0.27 (30%) in RPBE. These are too few for a pass.", "A lower arrangement may exist. A fragment that is no step's reactant has seldom had such a start.", "Of 161 random states and tops on covered faces, a search twice as long from another seed found one lower by over 0.1 eV for 29 (18%), by 1.12 eV at most, and only a higher one for 25. It found one for 1 of the 2 that had none.", "In 14 random cases with no spin in the narrower cells, VASP's r²SCAN+rVV10 gave the saddles' heights over their two ends within 0.008 eV of this program's on average (1.0% of their mean size), and 0.04 eV at worst."], "outcome": "The top is a saddle that was converged on DFT's forces, with a negative curvature along its mode. DFT relaxations from its two sides gave the structures before and after it. Those could stop at 0.05 eV/Å, so either may be a shelf and no true minimum.", "top_above_the_reactants_eV": {"covered": {"rev-vdW-DF2": 0.25, "r²SCAN+rVV10": 0.12, "optB88-vdW": 0.34, "RPBE": 0.69, "range": "0.57 eV, 163% of their mean size (0.22 eV without RPBE)"}, "clean": {"rev-vdW-DF2": 0.62, "r²SCAN+rVV10": 0.58, "optB88-vdW": 0.64, "RPBE": 0.53}}, "top_above_the_free_molecule_eV": {"covered": {"rev-vdW-DF2": -2.85, "r²SCAN+rVV10": -3.57, "optB88-vdW": -2.66, "RPBE": -0.42, "range": "3.15 eV, 133% of their mean size (0.91 eV without RPBE)", "signs": "agree"}, "clean": {"rev-vdW-DF2": -3.94, "r²SCAN+rVV10": -4.69, "optB88-vdW": -3.78, "RPBE": -1.67}}, "rise_of_the_top_from_the_clean_face_eV": {"rev-vdW-DF2": 1.09, "r²SCAN+rVV10": 1.13, "optB88-vdW": 1.12, "RPBE": 1.25, "range": "0.16 eV, 14% of their mean size (0.04 eV without RPBE)", "signs": "agree"}, "entrance": "PET-MAD pressed the molecule through the layer onto the slab and lifted it off in several ways, and DFT relaxed only the highest point of the lowest one or two, with the height of its centre held and springs that keep its bonds from stretching far, which can raise it. A point whose layer then moved by over 0.8 Å is passed over, so the easiest way in may be lower. It lay 3.6 Å from the slab, and at -0.34 eV against the free molecule in rev-vdW-DF2. So no clear barrier over the gas was seen, but the potential may hide one further in.", "rates": {"about": "By transition-state theory, at kT/h over the highest in free energy of the top and the two sides, with no tunnelling, diffusion or count of equivalent paths. Where two fragments meet, a constant is per site, and is to be multiplied by both coverages. The adsorbate's atoms vibrate harmonically on a rigid slab, with imaginary modes and those under 50 cm⁻¹ raised to that, which understates the entropy of what is loosely bound. They leave out the layer's own vibrations and the entropy of its arrangements. The products apart have no energy here, so no rise to them is counted.", "°C": [200, 300, 400], "forward": {"rev-vdW-DF2_zero_point_change_to_the_top_eV": -0.09, "rev-vdW-DF2_prefactor_over_the_top_at_300_°C_per_s": "9.0e+11", "log10_rate_constant_per_s": {"rev-vdW-DF2": [10.2, 10.6, 10.8], "r²SCAN+rVV10": [11.6, 11.7, 11.8], "optB88-vdW": [9.3, 9.8, 10.1], "RPBE": [5.6, 6.7, 7.5], "range": [6.0, 5.0, 4.3], "range_without_RPBE": [2.3, 1.9, 1.7]}}, "from_the_gas": {"about": "Of an ideal gas that is trapped at every collision, and then either leaves or takes this step, on 15 sites a nm². It assumes a free way to where the path begins, which may be a ready hole in the layer, so the real chance may be orders of magnitude lower.", "collisions_per_site_and_s_at_10_Pa": [4500.0, 4100.0, 3800.0], "log10_chance_per_collision_if_the_way_in_is_free": {"rev-vdW-DF2": [0.0, 0.0, 0.0], "r²SCAN+rVV10": [0.0, 0.0, 0.0], "optB88-vdW": [0.0, 0.0, 0.0], "RPBE": [-2.2, -3.0, -3.6], "range": [2.2, 3.0, 3.6], "range_without_RPBE": [0.0, 0.0, 0.0]}}}, "in_rev-vdW-DF2": {"apart": {"Ir(CH2CHCH2)(CO)3*": "Ir to 3 Ir; C to 1 Ir (×4)", "H*": "H to 2 Ir"}, "along_the_path": {"before": {"eV_against_the_top_on_the_structures_mesh": -0.13, "parting_C5–H6_Å": 1.16, "bonded": "Ir to 4 Ir; C to 1 Ir (×3); C to 2 Ir; H to 1 Ir"}, "top": {"eV_against_the_top_on_the_structures_mesh": 0.0, "parting_C5–H6_Å": 1.48, "bonded": "Ir to 4 Ir; C to 1 Ir (×3); C to 2 Ir; H to 1 Ir"}, "after": {"eV_against_the_top_on_the_structures_mesh": -0.42, "parting_C5–H6_Å": 2.82, "bonded": "Ir to 4 Ir; C to 1 Ir (×3); C to 2 Ir; H to 3 Ir"}}, "at_the_top": {"bonds_to_the_slab_Å": {"Ir1–Ir(s)": [2.73, 2.81, 2.88, 2.93], "C2–Ir(s)": [2.16], "C5–Ir(s)": [2.14, 2.14], "H6–Ir(s)": [1.66], "C10–Ir(s)": [1.96], "C14–Ir(s)": [2.0]}, "own_bonds_Å": {"C2–C5": 1.44, "Ir1–C7": 2.18, "C5–C7": 1.47, "Ir1–C10": 2.16, "C10–O11": 1.18, "Ir1–C12": 1.86, "C12–O13": 1.16, "Ir1–C14": 2.11, "C14–O15": 1.18}, "bader_charge_e": -0.28, "bader_charges_e": {"Ir1": 0.46, "C2": -0.1, "C5": -0.21, "C7": -0.08, "C10": 0.84, "O11": -1.08, "C12": 0.98, "O13": -1.09, "C14": 0.83, "O15": -1.08}, "work_function_eV": {"the_layer_alone": 5.71, "with_it": 5.46}, "wavenumbers_cm-1": "688i 46 55 70 78 100 103 118 180 216 232 275 282 320 369 385 389 417 423 456 469 485 493 505 558 592 723 759 801 919 934 1022 1094 1153 1283 1413 1435 1791 1804 1928 2001 2971 3024 3049 3105", "to_the_nearest_spectators_Å": ["H6–H(l) 2.01", "C10–H(l) 3.10", "C14–H(l) 3.15"], "structure_Å": "Ir1 0.00 0.00 1.19; C2 -3.42 -0.19 2.06; H3 -4.51 -0.17 2.06; H4 -2.98 -0.86 2.81; C5 -2.69 0.98 1.66; H6 -3.79 1.97 1.63; C7 -1.38 1.35 2.21; H8 -1.30 1.25 3.30; H9 -1.06 2.36 1.91; C10 1.86 -1.07 1.38; O11 2.38 -1.50 2.34; C12 -0.37 -1.02 2.70; O13 -0.60 -1.67 3.63; C14 1.22 1.70 1.48; O15 1.53 2.27 2.47; Ir(s) -0.44 0.08 -1.50; Ir(s) 1.43 1.84 -0.51; Ir(s) 2.01 -0.89 -0.57; Ir(s) -2.67 -0.44 0.06; Ir(s) -3.29 2.30 0.08; H(l) -3.09 3.77 1.09; H(l) 4.83 -0.26 0.99; H(l) 4.25 2.41 1.00"}}, "doubts": ["Some of these results are doubtful; see the notes after them."], "notes_on_the_results": {"doubts": ["In rev-vdW-DF2 4 of 7 starts of Ir(CH2CHCH2)(CO)3* didn't stay as they were. The lowest of those became Ir(CH2CHCH2)(CO)2* + CO*, 0.32 eV below the given state, which may be short-lived.", "On PET-MAD 21 of 56 starts of Ir(CH2CHCH2)(CO)3* broke up, so it may split where it reaches the slab, as most of those starts put it in a ready hole in the layer. Its state is only the lowest that stayed whole.", "In rev-vdW-DF2 2 of 6 starts of Ir(CH2CHCH2)(CO)3* on the clean face didn't stay as they were. The lowest of those became Ir(CH2CHCH2)(CO)* + 2 CO*, 1.50 eV below the given state, which may be short-lived.", "On PET-MAD 45 of 112 starts of Ir(CH2CHCH2)(CO)3* on the clean face broke up, so it may split as it lands. Its state is only the lowest that stayed whole."]}, "run_times": ["a search for a fragment's layers with the learned potential PET-MAD (163 atoms): 3,599 s on 16 vCPUs (AMD EPYC).", "anneals by molecular dynamics, and relaxations with a learned potential, and not DFT (130 atoms): 64 s on one shared H100.", "relaxations with a learned potential, and not DFT (130 atoms): 1 s on one shared H100.", "rev-vdW-DF2 relaxation of a slab in our DFT code, 4 runs (130 atoms): 131 to 173 s each on 16 vCPUs (AMD EPYC).", "rev-vdW-DF2 single point on a slab in our DFT code, with a search for lower electronic states, 4 runs (130 to 145 atoms): 121 to 557 s each on 16 vCPUs (AMD EPYC).", "a search for a fragment's poses with the learned potential PET-MAD (135 atoms): 3,996 s on 16 vCPUs (Intel Xeon).", "a search for a step's saddles with the learned potential PET-MAD, 2 runs (135 to 145 atoms): 2,088 to 2,144 s each on 16 vCPUs (AMD EPYC, Intel Xeon).", "a search for a fragment's poses among spectators with the learned potential PET-MAD (145 atoms): 2,042 s on 16 vCPUs (Intel Xeon).", "rev-vdW-DF2 search for a saddle and its ends in our DFT code, with the learned potential PET-MAD choosing the steps (145 atoms): 2,750 s on 16 vCPUs (AMD EPYC).", "r²SCAN+rVV10 single point on a slab in our DFT code, with a search for lower electronic states, 2 runs (130 to 145 atoms): 354 to 549 s each on 16 vCPUs (AMD EPYC, Intel Xeon).", "optB88-vdW single point on a slab in our DFT code, with a search for lower electronic states, 2 runs (130 to 145 atoms): 125 to 171 s each on 16 vCPUs (AMD EPYC, Intel Xeon).", "RPBE single point on a slab in our DFT code, with a search for lower electronic states, 2 runs (130 to 145 atoms): 70 to 76 s each on 16 vCPUs (AMD EPYC).", "rev-vdW-DF2 force constants of an adsorbate by finite differences in our DFT code, 3 runs (145 atoms): 1,403 to 2,900 s each on 16 vCPUs (AMD EPYC, Intel Xeon)."]}